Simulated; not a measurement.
{"formula": "CaGe2O5", "space_group": "P-1", "property": "point defect", "of": {"defect": "Cl on O's site", "site": ["O", "2i", 0.3777, 0.2346, 0.0656]}, "method": {"name": "HSE06 supercell at one k-point, with the atoms held where r²SCAN left them after a search in PBEsol, and corrected for its size", "program": "VASP 6.6.1, with our DFT code for the band gap and the permittivities, and pydefect 0.10.1 for the correction", "known_error": "Twenty donors' levels were 0.13 eV from measured ones on average, but the eight deeper than 0.1 eV were 0.3 off and the worst 1.2."}, "notes": ["Only the nearest neighbours are listed, so longer bonds may be left out.", "The remaining notes are on the crystal's structure and ground state.", "The gap in r²SCAN is typically 20 to 30% too narrow, by our tests."], "caution": "Some of these results are doubtful; see the notes after them.", "values": {"host_band_gap_eV": 4.62, "stable_charges": null, "transition_levels": [{"charges": "+1/-1", "above_valence_band_eV": null, "below_conduction_band_eV": null}]}, "structure": {"cell": {"a": 5.424, "b": 5.536, "c": 6.882, "alpha": 105.19, "beta": 101.96, "gamma": 106.73}, "sites": [["Ca", "2i", 0.3387, 0.6807, 0.2308], ["Ge", "1a", 0, 0, 0], ["Ge", "1b", 0, 0, 0.5], ["Ge", "2i", 0.3113, 0.6807, 0.7421], ["O", "2i", 0.068, 0.9299, 0.2459], ["O", "2i", 0.0787, 0.6851, 0.8849], ["O", "2i", 0.2597, 0.3571, 0.5812], ["O", "2i", 0.3, 0.8867, 0.589], ["O", "2i", 0.3777, 0.2346, 0.0656]], "relaxed_in": "r²SCAN", "starting_structure": "a measured one from the Crystallography Open Database"}, "ground_state": {"method": "r²SCAN", "program": "our DFT code", "energy_above_hull_meV_per_atom": 0, "magnetic_order": "none"}, "notes_on_the_results": {"notes": ["Charges from +1 to −1 were calculated, in a supercell of 80 atoms whose images lie 9.9 Å apart. There, at one mean-value k-point, away from Γ, VASP relaxed twelve defect structures with PBEsol, and then, with r²SCAN, the best at each charge that the defect held. A relaxation stops, often at its first step in the second functional, once it is predicted to gain under 4 meV more in the first or 8 meV in the second, and that gain is counted. One that runs out of steps may have up to 50 meV left. The size correction (after Kumagai and Oba) uses a static permittivity of 10.7 to 12.1 by axis. Of three sites it is on the one that is lowest at a charge of +1, by 0.77 and 0.84 eV in PBEsol. Its other charges were started only there, and on another site its levels may differ. Of the five sites that O has, only three were calculated.", "VASP then ran HSE06 on four of the defect's structures and on the perfect cell, with the atoms held. Those are the states that were stable in r²SCAN or might become so, and the hybrid hasn't tested any other charge. The valence-band top is the perfect cell's highest level, moved by r²SCAN's step from its k-point to the true top, and the gap of 4.6 eV is HSE06's by our DFT code.", "As the Fermi level rises through the gap, the defect's charge seems to go from +1 to −1. (+1/−1) isn't settled: at a charge of 0, the study in r²SCAN, with self-interaction taken out, traps its electron, and the hybrid binds it less than that study does, and by under 0.6 eV if at all, on a structure from that study. Whatever that state's energy, the charges +1 and −1 cross 3.83 eV above the valence-band top and 0.79 eV below the conduction-band bottom, so the donor level is at least that deep. The charge of −1 may not be stable at all, since the state at a charge of 0 may lie lower.", "Counting from the valence-band top, the study from r²SCAN's energies, in the same gap, has (+1/0) at 3.68 eV; (0/−1) unsettled at 3.91 eV. That study's energy at a charge of 0 isn't plain r²SCAN's, whose self-interaction tends to spread a carrier. The trapped electron's energy is taken from its orbital, as calculated in the same structure without that carrier. Not all of that study's levels are settled.", "At a charge of +1, it has 2 Ge at 2.21 to 2.50 Å, 1 O at 2.68 Å and 2 Ca at 2.71 Å, where O had 2 Ge at 1.76 to 1.97 Å, 2 Ca at 2.52 to 2.85 Å and 1 O at 2.61 Å, and lies 0.3 Å off the site. At a charge of −1, it has 2 Ge at 2.31 to 2.81 Å, 2 Ca at 2.72 Å and 3 O at 2.74 to 2.78 Å, where O had 2 Ge at 1.76 to 1.97 Å, 2 Ca at 2.52 to 2.85 Å and 3 O at 2.61 to 2.78 Å, and one Ge atom has moved 1.1 Å away from the defect's site.", "With self-interaction taken out, the study in r²SCAN traps an electron 0.95 eV from the conduction-band bottom, at a charge of 0. Methods can differ by half an eV or more on such a carrier, even on one structure.", "These further numbers aren't settled. A state at a charge of 0 isn't counted, since a carrier is bound less than in r²SCAN with its self-interaction taken out. If it is counted, then by HSE06's own states, at +1, 0 and −1, the metastable (+1/0) lies 0.38 eV below the conduction-band bottom.", "HSE06 often makes so wide a gap too narrow, by a few tenths of an eV or, in the widest, by over 2 eV, so levels may lie further from one edge or both than is given, and one just inside the true gap may be missed.", "Another form of this crystal is 2 meV per atom lower, so this one may be unstable to a distortion that this supercell can't hold."]}, "run_times": {"this_property": ["Our DFT code, r²SCAN single point (16 atoms, 60 k-points): 7 s on 4 vCPUs (AMD EPYC).", "Our DFT code, HSE06 single point with band energies (16 atoms, 36 k-points, bands at 1 k-point): 27 s on 16 vCPUs (AMD EPYC).", "Our DFT code, r²SCAN single point with band energies (16 atoms, 120 k-points, bands at 4 k-points): 8 s on 16 vCPUs (AMD EPYC).", "Our DFT code, r²SCAN DFPT Γ-point phonons, permittivity and Born charges with their ground state (16 atoms, 60 k-points, 60-point k-mesh for the density and further k-points of its own for the field's response): 38 s on 16 vCPUs (AMD EPYC).", "pydefect, finite-size charge corrections, 17 runs: 2 to 4 s each on 4 vCPUs (AMD EPYC), summing to 45 s.", "Its runs, timed or not, include those on the perfect crystal, and the semilocal search for the defect's structures."]}}